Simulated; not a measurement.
{"formula": "Ca2ZrMoO6", "space_group": "P2_1/c", "property": "magnetic ordering temperature, exchange couplings and magnons", "method": {"name": "r²SCAN+U (U = 2.7 eV on Mo) fit to collinear orders' energies, with a classical Monte Carlo", "program": "The DFT code and UppASD 6.0.2", "known_error": "On oxides and fluorides with a U it was mostly too low, and came within a quarter of the measured ordering temperature for 7 of 9 in our first test but only 1 of 11 in a second, where it gave 0.1 to 2 times the measured one, and it was far too high for a ferromagnetic iodide."}, "notes": ["These values belong to the calculated collinear order, which may well not be the real one, and another order would have others.", "The couplings are from the energies of collinear orders, with the relaxed crystal held. 17 runs were made, in cells of up to 40 atoms. The k-meshes have 16 to 36 points.", "The model leaves out anisotropy, which can hold a collinear order against a small gain.", "The Curie–Weiss temperature is much rougher than an ordering temperature, and can have the wrong sign where couplings compete.", "A coupling's neighbours are the number of such pairs that an atom of its first site has, on average.", "With the same couplings, quantum spins S would have mean-field and Curie–Weiss temperatures (S + 1)/S times as large as these classical ones.", "With a U the couplings and magnons may still be too strong. Classical spins order too low, which can hide that in the temperature.", "The remaining notes are on the crystal's structure and ground state.", "The gap in r²SCAN+U may be too narrow, but a U on Mo or W can also open a gap in a crystal that is really a metal.", "r²SCAN+U can choose the wrong magnetic order, or give one to a crystal that really has none."], "caution": "Some of these results are doubtful; see the notes after them.", "structure": {"cell": {"a": 5.543, "b": 5.713, "c": 9.645, "beta": 125.28}, "sites": [["Ca", "4e", 0.2656, 0.0519, 0.7492], ["Zr", "2a", 0, 0, 0], ["Mo", "2d", 0.5, 0, 0.5], ["O", "4e", 0.1532, 0.0353, 0.2554], ["O", "4e", 0.2559, 0.7053, 0.0567], ["O", "4e", 0.3588, 0.2095, 0.0538]], "relaxed_in": "r²SCAN+U (U = 2.7 eV on Mo)", "starting_structure": "a calculated one from the Alexandria database"}, "values": {"neel_temperature_K": null, "mean_field_temperature_K": null, "curie_weiss_temperature_K": -10, "model_keeps_the_order": false, "magnon_bandwidth_meV": null, "mean_spins_with_what_they_induce_μB": {"Mo": 2.0}, "chief_couplings": [{"pair": "Mo–Mo", "distance_Å": 5.54, "neighbours": 2, "spins": "opposed", "J_meV": -0.86}, {"pair": "Mo–Mo", "distance_Å": 5.6, "neighbours": 4, "spins": "half opposed", "J_meV": 0.9}, {"pair": "Mo–Mo", "distance_Å": 5.6, "neighbours": 4, "spins": "half opposed", "J_meV": 0.67}, {"pair": "Mo–Mo", "distance_Å": 5.71, "neighbours": 2, "spins": "opposed", "J_meV": -2.35}, {"pair": "Mo–Mo", "distance_Å": 7.87, "neighbours": 2, "spins": "parallel", "J_meV": -0.38}, {"pair": "Mo–Mo", "distance_Å": 7.96, "neighbours": 2, "spins": "parallel", "J_meV": -0.84}]}, "ground_state": {"method": "r²SCAN+U", "program": "dft", "energy_above_hull_meV_per_atom": 8, "magnetic_order": "antiferromagnetic"}, "notes_on_the_results": {"notes": ["They are fitted to E = −Σ J e·e over pairs of unit vectors, so a positive J favours parallel spins. There are 6 couplings, out to 8.0 Å, which take in those of longer bonds. The fit misses the energies by 0.09 meV per spin, where those energies span 10 meV per spin. One of the orders lies 0.89 meV per spin below the calculated order.", "All of one atom's couplings add up to: Mo +3.98 meV. In such a sum each counts as positive where it favours this order. In the model, parallel spins lie 3.3 meV per spin above this order, with the structure held.", "Cooled in UppASD, the model ends in a spiral or canted state, 0.91 meV per spin below this order. That gain is 31.3% of the cooled state's energy. In that state the Mo–Mo pairs at 5.60 Å that are opposed in this order have a mean cosine of 0.00, and the Mo–Mo pairs at 5.60 Å that are parallel in this order have a mean cosine of 0.00.", "In a classical Monte Carlo (UppASD) the cooled state orders at 8.5 K, against 22 K in mean field. Since that state isn't the collinear order that was calculated, neither of its temperatures is given as a value."]}, "run_times": {"this_property": ["r²SCAN+U single point, 16 runs (spin-polarised): from 15 s (20 atoms, 36 k-points) to 38 s (40 atoms, 16 k-points) on 16 vCPUs (AMD EPYC), summing to 6.2 min.", "r²SCAN+U single point (20 atoms, 36 k-points, spin-polarised): 21 s on 4 vCPUs (AMD EPYC).", "UppASD, classical Heisenberg Monte Carlo temperature scan with the model's ground state (4 spins and 32 couplings per cell, supercells of some thousands of spins): 25 s on 16 vCPUs (AMD EPYC).", "Together these used 1.8 vCPU-hours."]}}